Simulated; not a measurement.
{"formula": "Cu8Au4In", "space_group": "Pmm2", "property": "electric field gradients and quadrupole couplings", "method": {"name": "r²SCAN", "program": "dft", "known_error": "These runs use's own PAW data, which differ from the ground state's."}, "notes": ["The gradients are for atoms at rest. Vzz is the tensor's principal value of largest size. A coupling is the size of eQVzz/h, for the isotope's tabulated quadrupole moment Q (Stone, IAEA, INDC(NDS)-0833, 2021). A site's number counts its element's sites in the structure's order.", "Spin–orbit coupling is left out, which can move the gradients at and beside Au and In. In our tests it moved some heavy elements' by next to nothing, and Bi's in Bi₂Se₃ by over half."], "values": {"sites": {"Cu1": {"Vzz_1e21_V_per_m2": -1.85, "asymmetry": 0.05, "isotope": "63Cu", "quadrupole_coupling_size_MHz": 9.85, "highest_NQR_line_MHz": 4.93}, "Cu2": {"Vzz_1e21_V_per_m2": 1.33, "asymmetry": 0.77, "isotope": "63Cu", "quadrupole_coupling_size_MHz": 7.07, "highest_NQR_line_MHz": 3.87}, "Cu3": {"Vzz_1e21_V_per_m2": -1.49, "asymmetry": 0.76, "isotope": "63Cu", "quadrupole_coupling_size_MHz": 7.94, "highest_NQR_line_MHz": 4.34}, "Cu4": {"Vzz_1e21_V_per_m2": -1.96, "asymmetry": 0.12, "isotope": "63Cu", "quadrupole_coupling_size_MHz": 10.4, "highest_NQR_line_MHz": 5.24}, "Cu5": {"Vzz_1e21_V_per_m2": -1.06, "asymmetry": 0.26, "isotope": "63Cu", "quadrupole_coupling_size_MHz": 5.63, "highest_NQR_line_MHz": 2.85}, "Cu6": {"Vzz_1e21_V_per_m2": 1.36, "asymmetry": 0.76, "isotope": "63Cu", "quadrupole_coupling_size_MHz": 7.24, "highest_NQR_line_MHz": 3.96}, "Cu7": {"Vzz_1e21_V_per_m2": 1.25, "asymmetry": 0.52, "isotope": "63Cu", "quadrupole_coupling_size_MHz": 6.67, "highest_NQR_line_MHz": 3.48}, "Cu8": {"Vzz_1e21_V_per_m2": -1.49, "asymmetry": 0.22, "isotope": "63Cu", "quadrupole_coupling_size_MHz": 7.93, "highest_NQR_line_MHz": 4.0}, "Au1": {"Vzz_1e21_V_per_m2": -7.6, "asymmetry": 0.21, "Vzz_axis": "along a (towards a neighbouring Au)", "isotope": "197Au", "quadrupole_coupling_size_MHz": 101, "highest_NQR_line_MHz": 50.6}, "Au2": {"Vzz_1e21_V_per_m2": 6.41, "asymmetry": 0.5, "Vzz_axis": "along c", "isotope": "197Au", "quadrupole_coupling_size_MHz": 84.8, "highest_NQR_line_MHz": 44.2}, "Au3": {"Vzz_1e21_V_per_m2": -5.55, "asymmetry": 0.1, "Vzz_axis": "along a (towards a neighbouring Au)", "isotope": "197Au", "quadrupole_coupling_size_MHz": 73.4, "highest_NQR_line_MHz": 36.7}, "Au4": {"Vzz_1e21_V_per_m2": -21.5, "asymmetry": 0.58, "Vzz_axis": "along a (towards a neighbouring Au)", "isotope": "197Au", "quadrupole_coupling_size_MHz": 284, "highest_NQR_line_MHz": 150}, "In": {"Vzz_1e21_V_per_m2": 17.4, "asymmetry": 0.24, "isotope": "115In", "quadrupole_coupling_size_MHz": 325, "highest_NQR_line_MHz": 53.9}}}, "structure": {"cell": {"a": 2.809, "b": 4.274, "c": 15.965}, "sites": [["Cu", "1a", 0, 0, 0], ["Cu", "1a", 0, 0, 0.2814], ["Cu", "1b", 0, 0.5, 0.0936], ["Cu", "1b", 0, 0.5, 0.6645], ["Cu", "1c", 0.5, 0, 0.4168], ["Cu", "1c", 0.5, 0, 0.6965], ["Cu", "1d", 0.5, 0.5, 0.2366], ["Cu", "1d", 0.5, 0.5, 0.5253], ["Au", "1a", 0, 0, 0.559], ["Au", "1b", 0, 0.5, 0.3796], ["Au", "1c", 0.5, 0, 0.1405], ["Au", "1d", 0.5, 0.5, 0.9428], ["In", "1a", 0, 0, 0.8346]], "relaxed_in": "r²SCAN", "starting_structure": "a calculated one from the Alexandria database"}, "ground_state": {"method": "r²SCAN", "program": "dft", "energy_above_hull_meV_per_atom": 93, "magnetic_order": "none"}, "notes_on_the_results": {"notes": ["By Löwdin's projections in the DFT code, Au1's d orbitals hold 9.74 electrons, and dxy + dx²−y² − (dxz + dyz)/2 − dz² is +0.01, with z along the axis of Vzz; Au2's d orbitals hold 9.75 electrons, and dxy + dx²−y² − (dxz + dyz)/2 − dz² is −0.02, with z along the axis of Vzz; Au4's d orbitals hold 9.72 electrons, and dxy + dx²−y² − (dxz + dyz)/2 − dz² is +0.03, with z along the axis of Vzz. These counts move charge from anions to cations, so they compare only between sites with like neighbours, and to about 0.03 electron. A positive imbalance makes Vzz more positive, but uneven p orbitals, which aren't counted, often outweigh it.", "The gradient at Au1, Au2, Au3 and Au4 is less sure than the known error says. Those of linear gold(I) were 11 to 38% too small, and those of square-planar gold(III) up to 1.9 mm/s off, most of all where the measured one is near zero.", "At Cu1, Cu2, Cu3, Cu4, Cu5, Cu6, Cu7, Cu8 and In, a coarser mesh of k-points may change the gradient by up to a quarter, or by 0.04 × 10²¹ V/m² where it is small."]}, "run_times": {"this_property": ["r²SCAN single point with electric field gradients (13 atoms, 960 k-points): 92 s on 4 vCPUs (Intel Xeon).", "r²SCAN single point with electric field gradients on a coarser k-mesh as a check (13 atoms, 432 k-points): 2.6 min on 4 vCPUs (Intel Xeon).", "r²SCAN single point (13 atoms, 432 k-points): 68 s on 16 vCPUs (Intel Xeon).", "Together these used 35 vCPU-minutes."]}}